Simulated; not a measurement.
{"formula": "Sb2Se2S", "space_group": "R-3m", "property": "effective masses", "method": {"name": "r²SCAN+rVV10 without spin–orbit coupling or phonons, as the bare bands' conductivity masses, averaged over each edge's carriers at 300 K", "program": "The DFT code and BoltzTraP2 26.3.1"}, "notes": ["A carrier's mass is the harmonic mean over directions.", "The distance to the next band is the least at one k-point, among the states within 0.1 eV of the edge.", "A density-of-states mass gives the effective density of states at 300 K, and can lie under the conductivity mass where a band isn't parabolic.", "Spin–orbit coupling on its heavy atoms can change the masses markedly.", "The remaining notes are on the crystal's structure and ground state.", "With spin–orbit coupling a gap in r²SCAN+rVV10 is usually too narrow, so it needn't be nearer the real one than the gap without."], "caution": "Some of these results are doubtful; see the notes after them.", "structure": {"cell": {"a": 3.984, "c": 28.557}, "sites": [["Sb", "6c", 0, 0, 0.395], ["Se", "6c", 0, 0, 0.2169], ["S", "3a", 0, 0, 0]], "relaxed_in": "r²SCAN+rVV10", "starting_structure": "a calculated one from the Alexandria database"}, "values": {"electron_mass_mₑ": 0.15, "electron_masses_by_direction_mₑ": {"in the ab plane": 0.15, "along c": 0.15}, "electron_density_of_states_mass_mₑ": 0.13, "effective_density_of_conduction_states_at_300_K_per_cm3": 1.1e+18, "conduction_bottom_at": "Γ", "distance_to_the_next_conduction_band_eV": 0.8, "hole_mass_mₑ": 0.19, "hole_masses_by_direction_mₑ": {"in the ab plane": 0.23, "along c": 0.14}, "hole_density_of_states_mass_mₑ": 0.17, "effective_density_of_valence_states_at_300_K_per_cm3": 1.8e+18, "valence_top_at": "Γ", "distance_to_the_next_valence_band_eV": 1.72}, "ground_state": {"method": "r²SCAN+rVV10", "program": "dft", "energy_above_hull_meV_per_atom": 24, "magnetic_order": "none"}, "notes_on_the_results": {"notes": ["Spin–orbit coupling may invert these bands, which would make these masses false.", "The remaining notes are on the crystal's structure and ground state.", "Learned potentials relaxed some other structures of this formula and put them higher, and DFT didn't calculate them, so one may still be lower.", "In r²SCAN+rVV10, a gap as narrow as this crystal's is often half the real one, or less."], "on_the_method": {"known_error": "Spin–orbit coupling takes much of this crystal's gap, so these masses can be far off, which our tests don't cover."}}, "run_times": {"this_property": ["r²SCAN+rVV10 single point with band energies, 3 runs (5 atoms, 242 k-points): from 13 s (bands at 60 k-points) to 24 s (bands at 171 k-points) on 4 vCPUs, summing to 50 s.", "r²SCAN+rVV10 single point with band energies, 3 runs (5 atoms, 242 k-points): from 5 s (bands at 220 k-points) to 9 s (bands at 320 k-points) on 16 vCPUs, summing to 23 s.", "BoltzTraP2, band interpolation and Boltzmann transport (5 atoms, 2 bands, 510 irreducible k-points): 27 s on 4 vCPUs (AMD EPYC).", "Together these used 11 vCPU-minutes."]}}